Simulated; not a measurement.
{"formula": "Bi2GaAlO6", "space_group": "P2_1/c", "property": "barrier to an ion's migration", "of": {"ion": "Al", "charge": 3, "mechanism": "interstitial", "path": "the easiest"}, "method": {"name": "a search for hops in the learned potential PET-MAD, which gave no path to be calculated in r²SCAN", "program": "UPET 0.3.1 and ASE 3.30", "known_error": "For insulators' own interstitials we have compared only four barriers with measurements, and plain r²SCAN was 0.2 to 0.4 eV too low for F in three fluorites, and 0.06 for Ag in AgBr."}, "notes": ["Within one search, any second potential only recalculates the energies, with no atom moved, and its figures aren't given here.", "The values leave out spin–orbit coupling.", "The remaining notes are on the crystal's structure and ground state.", "With spin–orbit coupling a gap in r²SCAN is usually too narrow, so it needn't be nearer the real one than the gap without."], "structure": {"cell": {"a": 5.373, "b": 5.473, "c": 9.345, "beta": 125.06}, "sites": [["Bi", "4e", 0.2438, 0.0435, 0.7502], ["Ga", "2a", 0, 0, 0], ["Al", "2d", 0.5, 0, 0.5], ["O", "4e", 0.1768, 0.2065, 0.4625], ["O", "4e", 0.2575, 0.7152, 0.4619], ["O", "4e", 0.3297, 0.0191, 0.2547]], "relaxed_in": "r²SCAN", "starting_structure": "a calculated one from the Alexandria database"}, "values": {"barrier_eV": null}, "ground_state": {"method": "r²SCAN", "program": "dft", "energy_above_hull_meV_per_atom": 80, "magnetic_order": "none"}, "notes_on_the_results": {"notes": ["No barrier is given, since in the learned potential PET-MAD the atoms round the interstitial rearrange too far for it to be followed from site to site, which can be a sign that the crystal itself is unstable. That rests on structures that the potential relaxed and DFT didn't.", "The remaining notes are on the crystal's structure and ground state.", "Without spin–orbit coupling, a wide gap in r²SCAN of an oxide of Bi is typically within about 10% of the measured edge of absorption."]}, "run_times": {"this_property": ["The learned potential PET-MAD, relaxations and nudged elastic bands for an interstitial's hops, unfinished (81 atoms): 5.0 h on 16 vCPUs (AMD EPYC)."]}}